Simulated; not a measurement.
{"formula": "C8H7N3O3S", "space_group": "P-1", "property": "spin–orbit splittings at the band edges", "method": {"name": "r²SCAN with spin–orbit coupling", "program": "dft", "known_error": "In our tests on 11 semiconductors with no atom heavier than tellurium, r²SCAN's split-off energies were typically 5% under the measured ones (in Carrier and Wei, arXiv:cond-mat/0403409), while its gaps are usually too narrow, and its spin splittings have had only one test against measurement (Sakano et al., arXiv:1205.3005)."}, "notes": ["The bands, and so the gap, were made self-consistent with spin–orbit coupling, with no atom moved.", "The crystal has an inversion, which with time reversal keeps every level twofold, so no band's spins are split.", "Coordinates of k are in the reciprocal axes of the conventional cell.", "The remaining notes are on the crystal's structure and ground state.", "In a crystal of molecules, the gap in r²SCAN+rVV10 was typically 35 to 45% narrower than by G₀W₀ in our tests."], "structure": {"cell": {"a": 3.811, "b": 9.999, "c": 11.886, "alpha": 104.99, "beta": 96, "gamma": 94.61}, "sites": [["C", "2i", -0.0053, 0.2421, 0.3621], ["C", "2i", -0.0037, 0.1242, 0.4162], ["C", "2i", 0.1108, 0.6323, 0.2255], ["C", "2i", 0.1258, 0.4583, 0.8576], ["C", "2i", 0.119, 0.4409, 0.339], ["C", "2i", 0.2756, 0.9226, 0.0943], ["C", "2i", 0.2559, 0.7706, 0.2143], ["C", "2i", 0.2696, 0.5946, 0.8517], ["H", "2i", 0.111, 0.0372, 0.3621], ["H", "2i", 0.1884, 0.9107, 0.002], ["H", "2i", 0.1509, 0.1572, 0.503], ["H", "2i", 0.2258, 0.4271, 0.935], ["H", "2i", 0.184, 1.0141, 0.1506], ["H", "2i", 0.273, 0.9149, 0.5763], ["H", "2i", 0.5629, 0.9291, 0.1111], ["O", "2i", 0.1192, 0.7973, 0.1171], ["O", "2i", 0.4826, 0.8459, 0.2882], ["O", "2i", 0.5067, 0.6692, 0.9219], ["N", "2i", 0.115, 0.6369, 0.7552], ["N", "2i", 0.1955, 0.7654, 0.7399], ["N", "2i", 0.1912, 0.3675, 0.4139], ["S", "2i", 0.2966, 0.6096, 0.357]], "relaxed_in": "r²SCAN+rVV10", "starting_structure": "a measured one from the Crystallography Open Database"}, "values": {"r²SCAN_gap_without_the_coupling_eV": 2.31, "r²SCAN_gap_with_the_coupling_eV": 2.31, "valence_top_at": "zone-boundary point k = (−0.5, 0.5, 0.5)", "conduction_bottom_at": "Γ", "valence_spin_splitting_meV": 0, "valence_spin_splitting_coefficient_α_eV_Å": 0, "conduction_spin_splitting_meV": 0, "conduction_spin_splitting_coefficient_α_eV_Å": 0}, "ground_state": {"method": "r²SCAN+rVV10", "program": "dft", "energy_above_hull_meV_per_atom": 276, "magnetic_order": "none"}, "notes_on_the_results": {"notes": ["Without the coupling, neither edge is a threefold level that lies clear of the other bands, so no split-off energy is given.", "The remaining notes are on the crystal's structure and ground state.", "Its volume ends 8% smaller than in the measured structure from which it began. The calculation leaves out thermal and zero-point expansion."]}, "run_times": {"this_property": ["r²SCAN single point, 2 runs (44 atoms): 8 s (24 k-points) and 13 s (108 k-points) on 16 vCPUs.", "r²SCAN single point with band energies, 3 runs (44 atoms, 24 k-points): from 7 s (bands at 15 k-points) to 19 s (bands at 122 k-points) on 16 vCPUs (AMD EPYC), summing to 42 s.", "r²SCAN+SOC single point with band energies (44 atoms, 24 k-points, with a search for the band edges over many further k-points): 18 s on 16 vCPUs (AMD EPYC).", "Together these used 22 vCPU-minutes."]}}